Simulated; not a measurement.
{"formula": "Hf2ZnGa", "space_group": "Amm2", "property": "optical response and colour of a metal", "method": {"name": "r²SCAN", "program": "dft", "known_error": "In our tests on 21 metals, its reflectance near 633 nm missed the measured one by 4 percentage points in the median, but by 19 to 28 in copper, TiN and AuAl₂, and in an earlier test by 38 in VN."}, "notes": ["The spectrum is that of independent particles, without local fields or spin–orbit coupling. The free electrons' damping isn't calculated, but taken as 0.1 eV. The transitions between bands are smeared by 0.1 eV, and their lifetimes, which would smooth peaks and dips, are left out.", "A reflectance is a flat surface's at normal incidence, and the colour is that of its mirror reflection in daylight. They and ε are means over polarisations. The film is free-standing and has that mean ε, and the sunlight is AM1.5G. The sphere is far smaller than the wavelength, and a value for a range is a mean over photon energy.", "The lowest plasmon is taken as the first energy at which ε₁ rises through zero with an ε₂ under 2, or under 5 if that zero is sharp. The strongest peak of energy loss can lie far higher. Over 8 eV ε₁ often grazes zero, so the plasmon can be many eV wide, and another zero could have counted. Its energy hasn't been tested against measurement."], "values": {"unscreened_plasma_energy_of_free_electrons_eV": 4.91, "least_unscreened_plasma_energy_over_polarisations_eV": 3.98, "polarisation_of_plasmon_and_onset": "along b", "lowest_plasmon_eV": 16.67, "interband_onset_eV": null, "reflectance_percent": {"450 nm": 37, "550 nm": 42, "633 nm": 45, "650 nm": 46}, "permittivity_at_633_nm": {"ε1": 0.98, "ε2": 11}, "interband_ε2": {"0.5 eV": 30, "0.75 eV": 27, "1 eV": 17, "1.25 eV": 15, "1.5 eV": 14, "2 eV": 11, "3 eV": 9.2, "5 eV": 11}, "colour_CIELAB": {"L*": 71, "a*": 0, "b*": 6, "C*": 6}, "sunlight_absorbed_by_an_opaque_piece_percent": 47, "daylight_through_a_10_nm_film_percent": 37, "width_of_hyperbolic_range_eV": 0.0, "absorption_of_a_small_sphere_in_water_um2_per_um3": {"400 to 700 nm": 19, "700 to 1350 nm": 7.6}, "mean_interband_ε2_from_800_to_2500_nm": 20}, "structure": {"cell": {"a": 4.052, "b": 3.373, "c": 10.647}, "sites": [["Hf", "2a", 0, 0, 0], ["Hf", "2b", 0.5, 0, 0.3232], ["Zn", "2a", 0, 0, 0.7337], ["Ga", "2b", 0.5, 0, 0.592]], "relaxed_in": "r²SCAN", "starting_structure": "a calculated one from the Alexandria database"}, "ground_state": {"method": "r²SCAN", "program": "dft", "energy_above_hull_meV_per_atom": 37, "magnetic_order": "none"}, "notes_on_the_results": {"notes": ["The free electrons' plasma energy is 4.91 eV (4.1 along a, 6.3 along b and 4.0 along c). The plasmon is given for light polarised along b, where the crystal conducts best. That polarisation's ε₁ first rises through zero at 2.60 eV, but with an ε₂ of 8.3 that is too damped to count as a plasmon. The lowest zero that is sharp, or has little loss, is the plasmon at 16.67 eV.", "Up to 8 eV, the mean ε₂ of the transitions between bands has a local peak of 12 at 5.3 eV. For light polarised along b, the ε₂ of the transitions between bands is already over 1 at 0.3 eV, the lowest energy that is looked at, so no onset is given. A clear window, in which it stays under 1 just above the plasmon, is looked for only where the plasmon lies under 5 eV.", "At 633 nm, by axis, ε is 6.0 + 13i along a, −5.1 + 9.6i along b and 2.0 + 9.9i along c. Depending on the polarisation, it reflects 42% along a, 56% along b and 38% along c, a contrast of 17 points by the unrounded values.", "The absorption of a small sphere of it in water has no strong, clear peak between 0.5 and 5 eV, but rises to 39 μm² per μm³ by 5 eV. The sphere's plasmon needs ε₁ near −3.5 and a small ε₂.", "From 1.18 eV to 2.60 eV, ε₁ is negative for one polarisation and positive for another, and that is the widest of several such stretches. But to count as hyperbolic it has to be larger in size than ε₂ in both, and no such range is 0.05 eV wide. Within that stretch it comes nearest at 1.44 eV, where ε is 8.8 + 14i along a, −16 + 15i along b and −1.2 + 14i along c."]}, "run_times": {"this_property": ["r²SCAN single point with independent-particle optics (4 atoms, 864 k-points, 432-point k-mesh for the optics, 72 bands, k·p interpolation between the k-points): 42 s on 4 vCPUs (AMD EPYC)."]}}